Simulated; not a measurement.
{"formula": "WO3", "space_group": "P4/ncc", "property": "pair of antisites", "of": {"defect": "O and W on each other's sites", "charge": 0}, "method": {"name": "r²SCAN supercell, relaxed in a fixed cell", "program": "dft", "known_error": "It wasn't checked against measurement; in seven tests a larger cell changed it by up to 0.34 eV, and may change it by more where the two atoms aren't neighbours or leave their sites."}, "notes": ["DFT relaxed at least one pair, and any others may have been relaxed only by a learned potential (PET-OMat).", "Only the neutral defect was calculated, though in a crystal with a gap a charged one may cost less.", "The values leave out spin–orbit coupling.", "The remaining notes are on the crystal's structure and ground state.", "The gap in r²SCAN is typically 20 to 30% too narrow, by our tests."], "caution": "The crystal's structure or ground state is in some doubt; see the notes after the results.", "structure": {"origin_choice": 2, "cell": {"a": 5.221, "c": 7.947}, "sites": [["W", "4c", 0.25, 0.25, 0.2141], ["O", "4c", 0.25, 0.25, 0.4953], ["O", "8f", 0.0441, 0.9559, 0.25]], "relaxed_in": "r²SCAN", "starting_structure": "a calculated one from the Materials Project"}, "values": {"energy_to_exchange_two_nearby_atoms_eV": null}, "ground_state": {"method": "r²SCAN", "program": "dft", "energy_above_hull_meV_per_atom": 5, "magnetic_order": "none"}, "notes_on_the_results": {"notes": ["Its energy isn't settled. No pair that was calculated stays exchanged: on relaxing, an atom goes back to its own site, or to another site of its element, or a like atom takes the site that it left.", "The remaining notes are on the crystal's structure and ground state.", "The crystal lies 5 meV per atom above another structure of this formula, a measured one (COD 2106293) in space group P-1."]}, "run_times": {"this_property": ["The learned potential PET-OMat, relaxations of a supercell with an antisite pair, 2 runs (64 atoms): 63 s (3 defect positions) and 68 s (2 defect positions) on 16 vCPUs.", "r²SCAN relaxation in a fixed cell, 6 runs (64 atoms, 2×2×2 k-mesh): from 34 s (13 steps) to 3.8 min (49 steps) on 16 vCPUs (AMD EPYC), summing to 12 min.", "r²SCAN single point, 10 runs (64 atoms, 2×2×2 k-mesh, spin-polarised): 16 to 35 s each on 16 vCPUs (AMD EPYC), summing to 4.7 min.", "r²SCAN single point, 2 runs (16 atoms): 8 s (32 k-points) and 9 s (64 k-points) on 4 vCPUs (AMD EPYC).", "Together these used 5.0 vCPU-hours.", "Its runs, timed or not, include those on the perfect crystal."]}}